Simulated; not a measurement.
{"formula": "BaAg2SiS4", "space_group": "I222", "property": "lattice thermal conductivity", "of": {"temperature_K": 600}, "method": {"name": "the phonons' Boltzmann equation with three-phonon, four-phonon and isotope scattering, and wave-like tunnelling between branches, on forces from r²SCAN", "program": "The DFT code, phono3py 4.13 and FourPhonon 1.3, with our own scripts for the force constants", "known_error": "In our tests near 300 K, some in PBEsol, crystals that were too anharmonic for this method or had imaginary modes came out at 0.3 to 4 times the measured value."}, "notes": ["The crystal is taken as perfectly ordered, and any mixing of its elements on one kind of site, as in a solid solution, would usually lower the conductivity, and greatly if their masses differ widely.", "Wavevectors q are in the reciprocal axes of the conventional cell.", "The remaining notes are on the crystal's structure and ground state.", "r²SCAN puts Cu's and Ag's filled d levels too high, so such a compound's gap is typically 0.6 to 1.1 eV too narrow, and can close."], "caution": "Some of these results are doubtful; see the notes after them.", "values": {"conductivity_W_per_m_K": null}, "structure": {"cell": {"a": 6.692, "b": 6.915, "c": 8.014}, "sites": [["Ag", "4i", 0, 0, 0.2962], ["Ba", "2b", 0.5, 0, 0], ["Si", "2d", 0, 0.5, 0], ["S", "8k", 0.1831, 0.3179, 0.151]], "relaxed_in": "r²SCAN", "starting_structure": "a calculated one, made by putting other elements into a structure from the Materials Project or the Crystallography Open Database and relaxing it with the learned potential PET-OMat"}, "ground_state": {"method": "r²SCAN", "program": "dft", "energy_above_hull_meV_per_atom": 0, "magnetic_order": "none"}, "notes_on_the_results": {"notes": ["The conductivity isn't settled, since at 600 K the calculated widths of its phonons are on average 21.1% of their frequencies, counting none as over 100%, and we trust this perturbation theory only up to 8%. Without four-phonon scattering, whose calculated rates are unsure once they are so high, the mean width would be 9.1%. The fitted force constants give no imaginary phonon.", "The solution itself came to 0.36 W/(m K), as a mean over directions. That and the figures below may be far off, and count as no values. In our tests, crystals that were too anharmonic mostly came out at 0.4 to 0.9 times their measured conductivities, but CuI at 4 times. The force constants were fitted to the forces in 178 randomly displaced supercells, with Born charges found by perturbation theory with r²SCAN.", "By direction, the solution came to 0.47 W/(m K) along a, 0.32 along b and 0.30 along c.", "The heat capacity is 1.74 MJ/(m³ K). In displacements as large as classical thermal motion's, the cubic forces are 28% of the harmonic ones. The strongest bonds set that figure, which says little of a loosely held atom. Over all the modes, most of which carry little heat, the phonons' widths are on average 21.1% of their frequencies, and would be 9.1% without four-phonon scattering. Four-phonon collisions make 39% of the scattering of those that carry the heat.", "Half of the heat is carried by phonons below 63 cm⁻¹, and nine tenths below 257, in a spectrum that reaches 534 and whose widest gap runs from 395 to 491. Half is carried by free paths of over 0.62 nm, in modes that hold 2.8% of the heat capacity. Half is carried by phonons that are faster than 1.6 km/s, and half by those that live longer than 0.60 ps. These medians follow whichever modes still carry the heat, so more scattering can raise them.", "By frequency, in steps of 100 cm⁻¹ from zero, the shares of the heat are 71, 15, 8, 0, 1 and 6%. By branch, counted from the lowest at each wavevector, the first 6 carry 11, 27, 4, 3, 4 and 4%, and the other 18 together 47%.", "These are the 8 modes with the largest shares of the heat on this mesh of 1,458 wavevectors, each with its number of equivalent wavevectors, its frequency, speed and lifetime, and their joint share: branch 2 at q = (0, 0, 1/9), ×2, 10 cm⁻¹, 2.1 km/s, 27 ps, 4.3%; branch 2 at q = (1/9, 1/9, 1/9), ×8, 18 cm⁻¹, 1.9 km/s, 5.3 ps, 2.4%; branch 2 at q = (0, 1/9, 1/9), ×4, 16 cm⁻¹, 2.2 km/s, 6.8 ps, 2.3%; branch 2 at q = (1/9, 1/9, 0), ×4, 16 cm⁻¹, 2.0 km/s, 8.2 ps, 2.3%; branch 2 at q = (1/9, 0, 0), ×2, 14 cm⁻¹, 2.2 km/s, 9.8 ps, 2.2%; branch 2 at q = (0, 1/9, 0), ×2, 12 cm⁻¹, 2.3 km/s, 8.2 ps, 1.8%; branch 1 at q = (0, 1/9, 0), ×2, 10 cm⁻¹, 2.0 km/s, 10 ps, 1.8%; branch 2 at q = (1/9, 0, 1/9), ×4, 17 cm⁻¹, 2.2 km/s, 5.2 ps, 1.7%. The modes nearest Γ also stand for the longer waves that the mesh misses, so their shares, and those of the lowest frequencies, depend on the mesh. The four-phonon rates are sampled at random, so the lifetime and share of a mode that is scattered mostly that way can be far off.", "It would be 49% higher without four-phonon scattering, the same with one isotope of each element, and the same by relaxation times, which treat every collision as resisting the flow. Tunnelling between modes gives 62% of it, or 0.23 W/(m K), which is left out of the shares of the heat above. Our own correction for the longest sound waves, which phono3py's mesh samples poorly, gives 4% of the conductivity. In grains of 100 nm, whose walls scatter every phonon, it is 0.35 W/(m K), or 97% as much. That includes 0.23 W/(m K) of tunnelling, which was calculated again with the walls' scattering added to the modes' widths. Of the heat in those grains, tunnelling aside, half is carried below 67 cm⁻¹ and nine tenths below 261, and the lowest three branches carry 38%. With tunnelling, the conductivity within such a grain is 0.46 W/(m K) along a, 0.31 along b and 0.29 along c. Tunnelling isn't calculated again for the mean values without four-phonon scattering and with one isotope of each element, but is held at 0.23 W/(m K).", "By the fitted force constants, the lowest optical mode at Γ is 30 cm⁻¹, moving the atoms mostly along c, with 100% of its kinetic energy on Ag; and the lowest mode of the waves that double the cell, at q = (1/2, 1/2, 0), is 29 cm⁻¹, moving the atoms mostly along c, with 80% of its kinetic energy on Ag and 16% on Ba. Under 40 cm⁻¹ the fit can be off by tens of cm⁻¹, and can hide a weak instability. A mode can be low because its atoms are heavy, so these shares needn't show which atom is held most loosely.", "At 600 K its phonons are strongly damped. Heat then also shifts their frequencies, which is left out, and can change the value by a third or more.", "A separate calculation of its harmonic spectrum, by frozen waves, found no imaginary mode at its own wavevectors."]}, "run_times": {"this_property": ["Drawing of randomly displaced supercells: 2 s on 4 vCPUs (AMD EPYC).", "r²SCAN single point, 102 runs: from 5 s (40 atoms, 2×2×2 k-mesh) to 17 s (40 atoms, 16 k-points) on 16 vCPUs (AMD EPYC), summing to 17 min.", "r²SCAN single point, 80 runs: from 14 s (24 atoms, 12 k-points) to 25 s (32 atoms, 9 k-points) on 4 vCPUs (AMD EPYC), summing to 26 min.", "r²SCAN DFPT permittivity and Born charges with their ground state (8 atoms, 96 k-points, further k-points of its own for the field's response): 15 s on 16 vCPUs (AMD EPYC).", "phono3py and FourPhonon, phonon Boltzmann transport with three-phonon scattering and randomly sampled four-phonon processes, after a fit of force constants to given forces (8 atoms, 1,458 three-phonon q-points): 6.7 min on 16 vCPUs (AMD EPYC).", "Together these used 8.1 vCPU-hours."]}}